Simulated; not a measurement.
{"fragment": "Ru(acac)3", "formula": "RuC15H21O6", "abbreviations": {"acac": "acetylacetonate, C5H7O2"}, "face": "Ru(10-11)", "about": "Part of a network of reactions for the thermal atomic layer deposition of Ru on itself. The slab was cut from the crystal at rev-vdW-DF2's lattice (a = 2.711, c = 4.276 Å), and is 6.5 Å thick, with its lowest 50% of atoms held. In rev-vdW-DF2 its surface energy is 10% above that of the lowest face that was tried, (0001). In rev-vdW-DF2's tests of this slab with Cl, CO and an adatom, a finer k-mesh than the energies' moved an energy of adsorption by up to 0.02 eV (1.0%), a wider cell (where the site was the same) by 0.008 eV (0.4%), and more held layers by 0.09 eV (4.8%), where the percentages are of those energies' mean size.", "method": "Plane-wave PAW DFT. rev-vdW-DF2 made the structures and vibrations, from starts that learned potentials proposed, and r²SCAN+rVV10, optB88-vdW and RPBE are single points on those structures. optB88-vdW is close kin to rev-vdW-DF2, so their agreement shows little, and RPBE has no dispersion, so it binds large fragments too weakly. A star marks what is adsorbed. Each fragment is alone in its cell on a clean face, where a film that grows is crowded and rough. Energies are electronic, with no zero-point energy unless they say so. The slab is Ru96, with its lowest 48 atoms held, in a cell of 1.59 nm² by 27.5 Å, with a dipole correction. Its k-mesh is 2×2 shifted for structures and 2×2 shifted for energies, which are extrapolated from a Gaussian smearing of 0.2 eV. Each energy had a search for lower electronic states. rev-vdW-DF2's also tested for a magnet, and the other methods have spin only where it found one. Free molecules and solids were relaxed in rev-vdW-DF2 too, in cells and meshes of their own, and each method has one cutoff for them and the slab. Atoms count as bonded within 1.22 times the sum of their covalent radii plus 0.1 Å, and hollows of different stacking aren't told apart. Wavenumbers are with the slab held still, so by the reduced mass the stretch of a bond to one of its atoms is too low, by up to about half where that atom is much the lighter.", "search": "The learned potential PET-MAD relaxed 112 starts, which were made by bringing the free molecule down onto the face, and as that could put its centre on the slab, 24 more that were docked. It then tried 96 changes to the lowest. Another learned potential relaxed 144 more starts. DFT relaxed 4 of the proposed structures.", "known_errors": ["Against 9 binding energies of H, O and small molecules on Ru, Rh and Ir, derived from measurements, the mean absolute error was 0.33 eV (29% of the mean size) in rev-vdW-DF2, 0.49 (43%) in r²SCAN+rVV10, 0.33 (29%) in optB88-vdW and 0.29 (25%) in RPBE. In rev-vdW-DF2, all of them were too strong. RPBE's error is mostly that of NH₃ and two alkanes, which it binds too weakly or not at all. In rev-vdW-DF2, 7 differences between them of over 0.2 eV (0.61 on average) were 25% off, and 100% had the right sign. So rev-vdW-DF2 missed our pass mark (0.2 eV and 25%, with differences under 50% off and 85% right in sign). Trends between faces are barely tested. No measured case had a halogen, a precursor or a large ligand, or was on Mo or a compound.", "In all 26 whole reactions that were checked against tabulated enthalpies (of metal halides, carbonyls and RuO₄), all four methods put the way from the gaseous precursor to the film too far uphill, by a mean 1.6 to 1.9 eV a molecule (47% to 57% of the mean size). Their spread doesn't show this error, and how it's shared among the steps is unknown.", "A random 75 early fragments were searched again, about three times as hard and from another seed. In rev-vdW-DF2 that found a state over 0.1 eV lower (3% of a mean formation energy) in 6 of them, by at most 0.8 eV. The larger ones among them had had about 50 to 65 starts on PET-MAD, where later ones have 112."], "adsorption_energy_eV": {"reaction": "Ru(acac)3(g) → Ru(acac)3*", "unpaired_electrons_in_the_gas": 1, "rev-vdW-DF2": -5.55, "r²SCAN+rVV10": -6.45, "optB88-vdW": -5.32, "RPBE": -0.76, "range": "5.69 eV, 126% of their mean size (1.13 eV without RPBE)", "signs": "agree"}, "formation_energy_eV": {"reaction": "Ru(solid) + 15 CH4(g) + 6 H2O(g) → Ru(acac)3* + 25.5 H2(g)", "rev-vdW-DF2": 11.52, "r²SCAN+rVV10": 12.46, "optB88-vdW": 11.1, "RPBE": 19.21, "range": "8.11 eV, 60% of their mean size (1.36 eV without RPBE)", "signs": "agree"}, "desorption": {"about": "Whole, by detailed balance with an ideal gas, assuming that every collision sticks with no barrier, on 15 sites a nm². It may react sooner. The adsorbate's atoms vibrate harmonically on a rigid slab, with imaginary modes and those under 50 cm⁻¹ raised to that, which understates the entropy of what is loosely bound.", "°C": [200, 300, 400], "rev-vdW-DF2_zero_point_change_on_adsorbing_eV": -0.16, "free_energy_of_adsorption_at_10_Pa_eV": {"rev-vdW-DF2": [-3.74, -3.32, -2.91], "r²SCAN+rVV10": [-4.64, -4.23, -3.82], "optB88-vdW": [-3.51, -3.09, -2.68]}, "log10_rate_constant_per_s": {"rev-vdW-DF2": [-36.2, -25.6, -18.3], "r²SCAN+rVV10": [-45.9, -33.6, -25.0], "optB88-vdW": [-33.7, -23.6, -16.5], "range": [12.2, 10.0, 8.5]}, "unbound_at_this_structure_or_too_weakly_bound_for_a_rate_in": ["RPBE"]}, "in_rev-vdW-DF2": {"bonded": "Ru to 4 Ru; C to 1 Ru (×7); O to 1 Ru (×5); H to 1 Ru (×2)", "bonds_to_the_slab_Å": {"Ru1–Ru(s)": [2.63, 2.69, 2.92, 2.98], "C6–Ru(s)": [2.21], "O7–Ru(s)": [2.06], "C8–Ru(s)": [2.33], "C10–Ru(s)": [2.19], "O15–Ru(s)": [2.06], "O29–Ru(s)": [2.13], "H32–Ru(s)": [1.97], "C34–Ru(s)": [2.52], "O35–Ru(s)": [2.05], "C36–Ru(s)": [2.18], "C38–Ru(s)": [2.49], "C39–Ru(s)": [2.48], "H42–Ru(s)": [1.88], "O43–Ru(s)": [2.1]}, "own_bonds_Å": {"C2–C6": 1.51, "Ru1–O7": 2.06, "C6–O7": 1.4, "C6–C8": 1.44, "C8–C10": 1.46, "C10–C11": 1.52, "Ru1–O15": 2.05, "C10–O15": 1.41, "C16–C20": 1.51, "Ru1–O21": 2.06, "C20–O21": 1.29, "C20–C22": 1.41, "C22–C24": 1.4, "C24–C25": 1.49, "Ru1–O29": 2.04, "C24–O29": 1.3, "C30–H32": 1.15, "C30–C34": 1.51, "C34–O35": 1.32, "C34–C36": 1.44, "C36–C38": 1.45, "C38–C39": 1.49, "C39–H42": 1.18, "Ru1–O43": 2.09, "C38–O43": 1.36}, "bader_charge_e": -1.6, "bader_charges_e": {"Ru1": 1.12, "C2": 0.04, "C6": 0.4, "O7": -0.99, "C8": -0.13, "C10": 0.37, "C11": 0.02, "O15": -0.99, "C16": 0.02, "C20": 0.74, "O21": -1.08, "C22": -0.03, "C24": 0.68, "C25": 0.01, "O29": -1.09, "C30": -0.03, "C34": 0.62, "O35": -1.06, "C36": -0.12, "C38": 0.48, "C39": -0.04, "O43": -1.02}, "work_function_eV": {"clean": 5.2, "with_it": 3.54}, "d_band_centre_of_the_bonded_atoms_when_clean_eV": -1.38, "largest_move_of_a_slab_atom_Å": 0.12, "wavenumbers_cm-1": "31 49 68 82 89 92 106 111 128 148 157 164 166 173 179 197 201 212 214 224 232 235 256 257 263 265 273 283 290 292 303 305 313 348 354 387 406 414 426 434 442 448 465 510 516 520 545 563 568 599 613 632 662 671 770 772 774 806 848 858 868 920 933 935 941 956 988 990 996 1003 1008 1010 1011 1012 1029 1033 1103 1117 1170 1188 1190 1205 1235 1257 1263 1303 1320 1325 1338 1341 1347 1358 1377 1384 1388 1398 1404 1408 1409 1410 1415 1421 1421 1425 1482 1484 1518 1554 2093 2369 2833 2871 2895 2924 2945 2946 2951 2962 2985 3001 3005 3024 3039 3043 3049 3049 3051 3059 3111", "poses_and_their_eV_above_it_on_the_structures_mesh": [["Ru to 4 Ru; C to 1 Ru (×7); O to 1 Ru (×5); H to 1 Ru (×2)", 0.0], ["Ru to 2 Ru; C to 1 Ru (×4); O to 1 Ru (×4); C to 2 Ru (×2); O to 2 Ru", 0.26], ["Ru to 3 Ru; C to 1 Ru (×6); O to 1 Ru (×4); O to 2 Ru", 0.43], ["Ru to 3 Ru; C to 1 Ru (×5); O to 1 Ru (×5)", 0.49]], "structure_Å": "Ru1 0.00 0.00 1.91; C2 -4.01 -0.98 3.06; H3 -3.62 -0.86 4.09; H4 -4.53 -0.06 2.77; H5 -4.73 -1.81 3.04; C6 -2.86 -1.23 2.11; O7 -2.05 -0.09 2.05; C8 -2.34 -2.57 2.00; H9 -2.97 -3.33 2.46; C10 -0.95 -3.01 1.85; C11 -0.50 -4.09 2.81; H12 -0.40 -3.68 3.83; H13 0.48 -4.51 2.51; H14 -1.22 -4.93 2.83; O15 0.07 -2.05 1.74; C16 0.49 0.06 6.22; H17 -0.46 -0.41 6.51; H18 0.71 0.87 6.93; H19 1.26 -0.71 6.28; C20 0.39 0.56 4.80; O21 0.19 -0.36 3.93; C22 0.52 1.94 4.54; H23 0.75 2.57 5.40; C24 0.37 2.61 3.33; C25 0.60 4.08 3.22; H26 1.50 4.26 2.59; H27 -0.24 4.57 2.71; H28 0.78 4.54 4.20; O29 0.02 2.02 2.22; C30 5.99 2.14 2.64; H31 6.62 1.35 3.07; H32 6.65 2.76 1.93; H33 5.76 2.90 3.40; C34 4.69 1.62 2.08; O35 3.78 2.54 1.82; C36 4.42 0.22 2.21; H37 5.19 -0.39 2.69; C38 3.14 -0.43 2.02; C39 2.94 -1.82 2.54; H40 2.06 -1.85 3.20; H41 3.84 -2.19 3.03; H42 2.66 -2.68 1.79; O43 2.06 0.38 1.86; Ru(s) 1.99 0.56 -0.23; Ru(s) 0.26 -1.57 -0.26; Ru(s) -1.81 0.17 0.01; Ru(s) -0.03 2.28 0.10; Ru(s) -3.51 -1.88 0.10; Ru(s) -1.45 -3.60 -0.20; Ru(s) 6.38 2.28 0.04; Ru(s) 4.68 0.13 0.05; Ru(s) 3.73 2.67 -0.22; Ru(s) 2.91 -1.96 0.06"}, "run_times": ["a search for a fragment's poses with the learned potential PET-MAD (139 atoms): 4,085 s on 16 vCPUs (Intel Xeon).", "relaxations with a learned potential, and not DFT (139 atoms): 72 s on one shared H100.", "rev-vdW-DF2 relaxation of a slab, 5 runs (96 to 139 atoms): 107 to 1,382 s each on 16 vCPUs (AMD EPYC, Intel Xeon).", "rev-vdW-DF2 single point on a slab, with a search for lower electronic states, 3 runs (96 to 139 atoms): 41 to 754 s each on 16 vCPUs (AMD EPYC).", "r²SCAN+rVV10 single point on a slab, with a search for lower electronic states, 2 runs (96 to 139 atoms): 284 to 757 s each on 16 vCPUs (AMD EPYC, Intel Xeon).", "optB88-vdW single point on a slab, with a search for lower electronic states, 2 runs (96 to 139 atoms): 58 to 174 s each on 16 vCPUs (AMD EPYC, Intel Xeon).", "RPBE single point on a slab, with a search for lower electronic states, 2 runs (96 to 139 atoms): 48 to 85 s each on 16 vCPUs (AMD EPYC, Intel Xeon).", "rev-vdW-DF2 force constants of an adsorbate by finite differences in the DFT code, 8 runs (139 atoms): 1,275 to 3,639 s each on 16 vCPUs (AMD EPYC, Intel Xeon)."]}